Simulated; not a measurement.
{"film": "amorphous In–Zn oxide (In:Zn = 5:1)", "defect": "two H in an oxygen vacancy", "method": "Plane-wave PAW DFT in VASP 6.6.1, with the potentials In_d, Ga_d_GW, Zn, O and H, at 450 eV, in a periodic amorphous cell of about 72 metal atoms, made self-consistent at the one k-point (¼, ¼, ¼). Each run begins with a rough one in PBEsol, which in a charged cell gives a BRMIX warning, as it starts from neutral atoms. Every run is a single point at a structure that r²SCAN relaxed in our DFT code, in a cell that a learned potential had quenched. A defect's structure is a minimum from a search about one site. It needn't be the lowest there, nor its charge the stable one. The cell has one defect for about 100 O, and a uniform background cancels any charge. Its O are matched to the perfect film's by the least movement, which also names any vacant site, and a distance from the defect is from the nearest of that site and its H. r²SCAN and LAK are meta-GGAs, and HSE06 is a screened hybrid. A shift is a core electron's binding energy, as XPS sees it, less its element's mean in the perfect cell. An initial-state shift has no hole, and is that of the depth of r²SCAN's 1s level, for the metals too. A shift with the hole comes from the cost in total energy of taking an electron from one atom's O 1s, In 3d, Ga 2p or Zn 2p shell and out of the cell, while the valence electrons relax, without spin, and the atoms and the other core electrons are held. That cost less the 1s level's depth is set against its mean over eight O, or two atoms of that metal, drawn at random from the perfect cell, and the difference is added to the initial-state shift. A defect's cell is aligned with the perfect one on the levels of the half of the atoms that lie furthest from the defect. The atoms described are any hydroxyl's O, the nearest metal to any H on metal and, where electrons are trapped, the nearby metal or pair of metals whose spheres gain most s electrons in r²SCAN. Beside an H, those must also match the metals that hold the electrons in our DFT code. If that leaves no O or no metal, the most changed one is added, which is that within 4 Å whose 1s level the defect moves most, up or down. In, Ga and Zn count as bonded to O within 2.65, 2.35 and 2.5 Å, and to H within 2.45, 2.2 and 2.25, and H to O within 1.3.", "film's_making": "The film is modelled by 7 cubic, periodic and stoichiometric cells of 174 atoms, with no surface and no hydrogen of their own. A learned potential cooled each from a melt, at 30 K/ps from 1,900 to 700 K, at no pressure. Most compositions were cooled more slowly, but those like this one then tend to crystallise. 1 more of this film's cells was dropped for beginning to crystallise. r²SCAN relaxed the cells to zero pressure, though a cube keeps a shear stress of about 1 GPa, and aged them: it put a vacancy (neutral, and +2) or a proton at each O, or a hydride beside each metal atom, relaxed, undid that and relaxed again, and kept any form that was over 0.04 eV lower with no O–O or metal–metal bond. A wider search can still find lower ones. A sputtered or ALD film isn't made so, and its structure may differ.", "known_errors": "An initial-state shift can have the wrong sign beside a defect: in our first 450 or so defects, r²SCAN's hole added 0.4 to 1.0 eV at a hydroxyl, and took 0.3 to 1.0 eV from a metal with trapped electrons, 0.2 ± 0.1 from a hydride's metal and 0.1 ± 0.2 from an O beside a vacancy. Beside a charged defect that was alone, with no free carriers, the shifts would be roughly 0.2 eV higher for each positive charge and lower for each negative one, which can be 100% of them, and that isn't added. The few drawn atoms leave the zero of the shifts with a hole unsure by about 0.04 eV, or 8% of a shift of 0.5 eV. In five defects' cells, a cutoff of 600 eV or four k-points moved r²SCAN's shifts by at most 0.01 eV, or 2% of their mean size. Between gases, such shifts were within about 5% of those of PySCF with all electrons, though each metal had only two or three gases. No larger cell was tried, and no second code has repeated a film.", "lab_check": "Against hydroxyls' measured O 1s shifts in eight crystalline hydroxides and oxyhydroxides, r²SCAN's were 14% (0.16 eV) off on average, mostly too small, which passes our bar of 25%. LAK's and HSE06's were 12% off. In amorphous InGaZnO₄, ZnGa₂O₄ and ZnAl₂O₄, seven separations of O 1s from a metal's line, less the same in that metal's own oxide, were 92% (0.23 eV) off in r²SCAN, which misses that bar, though the sources themselves scatter by 0.1 to 0.3 eV. The shifts of metal–metal bonds in GaSe and InSe had the right sign and were 33% too small, but are too few for a test. No shift at a vacancy or a hydride was checked.", "series": "XPS shifts: pairs of H in oxygen vacancies in amorphous In–Zn oxide (In:Zn = 5:1)", "cell": {"name": "cell 3, site 164", "atoms_with_no_defect": "In60 Zn12 O102", "side_Å": 13.24, "film's_density_g/cm³": 6.63}, "charge": "+2", "hydrogen_is": "one H on metal and a hydroxyl", "metals_about_the_vacant_site_in_the_perfect_film": "In2Zn", "atoms_within_4_Å_of_the_defect_or_described_below,_by_their_numbers_in_this_cell,_xyz_in_Å": "the vacant site: -0.11 -0.15 0.06; H 173: 0.00 0.00 0.00; H 174: 2.72 -1.22 0.93; O 78: 2.21 -0.99 1.74; Zn 60: 1.36 0.23 -0.93; O 85: 3.06 -0.87 -0.84; In 38: -0.75 1.82 0.93; Zn 67: 2.32 -2.87 -0.85; In 28: -0.80 -2.20 -1.15; In 33: 2.68 1.02 2.08; O 110: -1.99 -2.07 0.60; In 16: 2.64 -2.08 3.55; O 171: -1.82 2.00 -0.88; O 103: 0.80 1.34 -2.44; O 145: 2.40 1.68 0.10; O 126: 0.57 1.48 2.52; In 32: 4.28 0.86 -0.53; O 74: -1.71 -0.78 -2.45; O 148: 3.33 -4.15 0.17; O 90: 1.02 -2.22 -2.12; O 86: 5.88 -1.75 1.18; O 73: 4.84 1.15 1.46; In 51: -1.25 1.35 -2.75; O 141: 4.42 -3.16 3.03; O 135: 0.46 -3.60 0.29; In 24: -0.51 -2.83 2.04; O 163: 1.25 -3.53 2.99; O 123: 4.06 -0.53 4.05; O 101: -1.29 -1.16 3.20; In 44: 5.16 -3.79 1.27; O 157: -0.01 3.70 0.18; In 41: 5.83 -0.37 2.80; O 164: -2.68 2.05 1.83; In 8: 4.40 -1.36 -2.54", "atoms": [{"line": "O 1s of atom 78", "is": "a hydroxyl's O", "neighbours_(and_how_many_O_each_metal_has)": "In at 2.09 Å (5 O), In at 2.16 Å (6 O); H at 0.978 Å", "from_the_defect_Å": 0.98, "in_the_perfect_film": "In at 2.07 Å (5 O), In at 2.10 Å (6 O), Zn at 2.10 Å (5 O)", "moved_from_there_Å": 0.29, "initial-state_shift_in_r²SCAN_eV": 0.89, "of_which_the_change_from_the_perfect_film_eV": 1.07, "shift_with_the_hole_eV": {"r²SCAN": 1.71, "LAK": 1.89, "HSE06": 1.74}}, {"line": "Zn 2p of atom 60", "is": "the nearest metal to an H on metal", "neighbours": "O at 1.95, 2.03 and 2.06 Å; H at 1.67 Å; nearest metal In at 3.01 Å", "from_the_defect_Å": 1.67, "in_the_perfect_film": "O at 1.93, 1.97, 2.04, 2.12 and 2.36 Å; nearest metal Zn at 2.81 Å", "moved_from_there_Å": 0.18, "initial-state_shift_in_r²SCAN_eV": 0.94, "of_which_the_change_from_the_perfect_film_eV": 1.1, "shift_with_the_hole_eV": {"r²SCAN": 0.65, "LAK": 0.65, "HSE06": 0.66}}], "other_atoms_within_4_Å": {"columns": "the atom (and its neighbours), its distance from the defect in Å, its initial-state shift in r²SCAN, and the change in that from the perfect film, in eV", "rows": ["O 85 (In2Zn2) 1.84 0.49 0.38", "In 38 (4 O and 1 H, was 5 O) 2.18 0.62 0.74", "Zn 67 (5 O) 2.46 0.41 0.61", "In 28 (5 O, was 6 O) 2.48 0.48 0.51", "In 33 (5 O) 2.52 0.33 0.02", "O 110 (In4) 2.74 0.31 0.25", "In 16 (6 O) 2.76 -0.50 0.17", "O 171 (In4) 2.84 0.37 0.35", "O 103 (InZn3) 2.89 0.45 0.17", "O 145 (In3Zn) 2.93 0.62 0.27", "O 126 (In3, was In4) 2.98 0.38 0.22", "In 32 (5 O) 2.98 0.39 0.32", "O 74 (In4) 3.04 0.70 0.14", "O 148 (In2Zn2) 3.09 0.23 0.11", "O 90 (In2Zn, was In2Zn2) 3.21 0.13 0.45", "O 86 (In3) 3.22 0.07 0.03", "O 73 (In4) 3.22 0.28 0.17", "In 51 (5 O) 3.31 0.35 0.23", "O 141 (In3) 3.32 -0.39 0.01", "O 135 (In4Zn) 3.34 0.36 0.18", "In 24 (5 O) 3.35 0.44 0.03", "O 163 (In4) 3.42 0.03 0.13", "O 123 (In4) 3.46 -0.16 -0.05", "O 101 (In4) 3.50 0.37 0.07", "In 44 (4 O) 3.56 0.38 0.04", "O 157 (In4) 3.71 0.11 0.45", "In 41 (6 O) 3.73 -0.03 0.08", "O 164 (In3Zn) 3.81 0.08 0.24", "In 8 (5 O) 3.86 0.41 0.10"]}, "initial-state_shifts_in_r²SCAN_of_the_cell's_100_O_other_than_a_hydroxyl's": {"mean_change_from_the_perfect_film_of_the_18_within_4_Å_eV": 0.2, "greatest_eV": {"here": 0.77, "at_the_same_sites_in_the_perfect_film": 0.75}, "number_over_+0.8_eV": {"here": 0, "at_the_same_sites_in_the_perfect_film": 0}}, "rough_addition_to_the_shifts_beside_the_defect_if_it_were_alone,_with_no_background_or_free_carriers,_as_a_point_charge_in_the_film's_calculated_static_permittivity_eV": 0.33, "mean_seconds_for_one_hole_on_16_vCPUs,_with_the_last_two_starting_from_r²SCAN's_orbitals": {"the start in PBEsol": 298, "r²SCAN": 496, "LAK": 657, "HSE06": 2932}, "run_times": ["r²SCAN ground state, with core levels and field gradients, in VASP, 2 runs (174 to 175 atoms): 510 to 604 s each on 16 vCPUs (AMD EPYC, Intel Xeon).", "single points with a core hole in r²SCAN, then LAK, then HSE06, in VASP, 2 runs (175 atoms): 3,572 to 5,199 s each on 16 vCPUs (AMD EPYC).", "LAK ground state, with core levels and field gradients, in VASP (175 atoms): 742 s on 16 vCPUs (AMD EPYC).", "HSE06 ground state, with core levels and field gradients, in VASP (175 atoms): 2,770 s on 16 vCPUs (AMD EPYC)."]}